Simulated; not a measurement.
{"formula": "BaP2O6", "space_group": "P2_1/c", "property": "relaxed structure and formation energy", "method": {"name": "r²SCAN", "program": "dft", "known_error": "On oxides and halides in our tests, it missed measured formation enthalpies by 0.07 eV per atom and volumes by 1% on average. Its competing phases and elements may have used any of our builds. Put on one zero, their energies agreed within 0.13 meV per atom in nine of ten, but about one magnetic run in fifty ended in another state."}, "notes": ["A learned potential took the relaxation's first steps, and DFT finished it. No distortion of lower symmetry was looked for, except any that an order of spins or orbitals brings, so the crystal may be unstable against one.", "The hull is built from a list of measured and predicted phases of these elements, in the same method. Most of those were relaxed by a learned potential and then loosely by DFT, which in a few left the potential's cell as it was.", "A label such as P1 counts that element's sites, in the structure's order.", "The formation energy is relative to bcc Ba, black P (measured enthalpies usually start from red P or else from white P, which lies higher) and O₂ molecules.", "The gap in r²SCAN is typically 20 to 30% too narrow, by our tests."], "values": {"formation_energy_eV_per_atom": -2.737, "energy_above_hull_meV_per_atom": 0, "cohesive_energy_eV_per_atom": 5.61, "band_gap_eV": 6.39, "gap_is_direct": true, "least_direct_gap_eV": 6.39, "density_g_per_cm3": 3.88, "volume_Å3_per_atom": 14.06, "magnetic_order": "none", "dimensions_of_bonding": 3, "is_polar": false, "nearest_neighbours_Å": {"P–O": 1.48, "Ba–O": 2.7}, "neighbours": {"Ba": "9 O at 2.70 to 3.20 Å [1 more O at 3.37 Å]", "P1 and P2": "4 O at 1.48 to 1.64 Å", "O1, O2 and O6": "1 P at 1.48 to 1.49 Å and 2 Ba at 2.70 to 2.91 Å", "O3": "1 P at 1.49 Å and 2 Ba at 2.73 and 3.07 Å", "O4": "2 P at 1.60 Å (143° apart)", "O5": "2 P at 1.61 and 1.64 Å (121° apart) and 1 Ba at 3.20 Å"}, "lowest_mixture_of_other_formulas": [{"formula": "Ba2P6O17", "space_group": "P2_1", "share_of_atoms": 0.556, "formation_energy_eV_per_atom": -2.573, "structure_is_from": "the Materials Project"}, {"formula": "Ba3P4O13", "space_group": "P-1", "share_of_atoms": 0.444, "formation_energy_eV_per_atom": -2.891, "structure_is_from": "the Materials Project"}], "energy_above_that_mixture_meV_per_atom": -23}, "measured": ["Measured at an unlisted temperature: a = 7.522 Å, b = 6.906 Å, c = 11.768 Å and β = 124.82° (Coing-Boyat et al., Acta Crystallographica B, 1978; COD 1008030). The relaxed volume is 0.8% larger. In the measured cell, the relaxed fractional coordinates put every atom within 0.10 Å of its measured place.", "Measured on Ba(PO3)2 (amorphous): density 3.66 g/cm³ (melt-quenched glass).", "Measured: volume 13.94 Å³/atom (diffraction)."], "structure": {"cell": {"a": 7.539, "b": 6.932, "c": 11.783, "beta": 124.72}, "sites": [["Ba", "4e", 0.1805, 0.0967, 0.3236], ["P", "4e", 0.2069, 0.7045, 0.5781], ["P", "4e", 0.4565, 0.6068, 0.3363], ["O", "4e", 0.0648, 0.6836, 0.6281], ["O", "4e", 0.1134, 0.7255, 0.9357], ["O", "4e", 0.2901, 0.0302, 0.8174], ["O", "4e", 0.3171, 0.0029, 0.1021], ["O", "4e", 0.4069, 0.6591, 0.1849], ["O", "4e", 0.4985, 0.7087, 0.9128]], "relaxed_in": "r²SCAN", "before_relaxation": {"source": "a measured one from the Crystallography Open Database", "space_group": "P2_1/c", "cell": {"a": 7.522, "b": 6.906, "c": 11.768, "beta": 124.82}, "sites": [["Ba", "4e", 0.1911, 0.0971, 0.3337], ["P", "4e", 0.2066, 0.7053, 0.578], ["P", "4e", 0.4568, 0.6061, 0.3362], ["O", "4e", 0.0649, 0.6845, 0.6279], ["O", "4e", 0.1113, 0.7232, 0.9357], ["O", "4e", 0.2909, 0.0297, 0.8181], ["O", "4e", 0.3181, 0.002, 0.1015], ["O", "4e", 0.4076, 0.6578, 0.1854], ["O", "4e", 0.4975, 0.7097, 0.9127]]}}, "notes_on_the_results": {"notes": ["Through its 9 O, Ba shares faces with 2 Ba, an edge with 1 Ba, and corners with 10 P. Through its 4 O, each P shares corners with 5 Ba and 2 P (P–O–P 121 to 143°).", "Another structure of this formula, a measured one (COD 2239027) in space group P2_12_12_1, lies 1 meV per atom above the crystal, which counts as a tie, and has nearly the same volume.", "The relaxed crystal is itself among the listed phases, one from the Materials Project, and the Materials Project or the COD lists a sample in its space group.", "No moments survive from a start with parallel spins.", "The band gap is direct, at Γ."]}, "run_times": {"relaxation_and_ground_state": ["The learned potential PET-MAD, first guess at the structure, which DFT may not use (36 atoms): 14 s on 4 vCPUs (AMD EPYC).", "r²SCAN single point, 2 runs (36 atoms): 14 s (24 k-points, spin-polarised) and 15 s (72 k-points) on 16 vCPUs (AMD EPYC).", "r²SCAN relaxation (36 atoms, 24 k-points, 6 steps): 13 s on 16 vCPUs (AMD EPYC).", "r²SCAN single point with band energies, 2 runs (36 atoms, 24 k-points): 9 s (bands at 5 k-points) and 18 s (bands at 53 k-points) on 16 vCPUs (AMD EPYC).", "Together these used 19 vCPU-minutes."]}}